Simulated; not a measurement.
{"formula": "Zr8C2N3", "space_group": "C2/m", "property": "surface energy and work function", "of": {"face": "(3 1 0)", "termination": "Zr, with half a plane of Zr at 0.91 Å and N at 1.20 Å beneath it as cut"}, "method": {"name": "r²SCAN on a slab", "program": "dft", "known_error": "In our r²SCAN tests, work functions were 0.2 eV too low on average and up to 0.7 (37 faces of 16 crystals), and five elements' mean surface energies within 21% of measurement; compounds' are untested."}, "notes": ["The surface stress is rough: in our test on one face of a metal, it went from 0.8 to 1.9 N/m with the mesh and the thickness.", "The cut isn't flat, but goes round some atoms.", "The cut breaks 41.1 Zr–Zr (3.11 to 3.48 Å), 12.6 Zr–C (2.28 to 2.37 Å) and 3.2 Zr–N (2.27 Å) bonds per nm², for the two new faces together.", "The slab is bare and stoichiometric. A learned potential (PET-OMat) chose its cut and starting positions, from which r²SCAN relaxed it. A reconstruction may have been missed, and no other thickness was tried."], "caution": "Some of these results are doubtful; see the notes after them.", "structure": {"cell": {"a": 10.746, "b": 6.576, "c": 5.634, "beta": 91.41}, "sites": [["Zr", "4i", 0.1145, 0, 0.6781], ["Zr", "4i", 0.3803, 0, 0.3384], ["Zr", "8j", 0.1292, 0.2438, 0.1666], ["C", "4i", 0.2595, 0, 1.0009], ["N", "2a", 0, 0, 0], ["N", "4h", 0, 0.2491, 0.5]], "relaxed_in": "r²SCAN", "starting_structure": "a calculated one from the Alexandria database", "slab": {"atoms": 52, "thickness_A": 12.6, "surface_cell": {"a": 5.63, "b": 11.23, "gamma": 89.3}}}, "values": {"surface_energy_J_per_m2": 2.18, "work_function_eV": 3.32, "tensile_surface_stress_averaged_over_directions_N_per_m": 1.0, "outer_atoms_move_out_from_slab_middle_A": {"Zr": -0.28}}, "ground_state": {"method": "r²SCAN", "program": "dft", "energy_above_hull_meV_per_atom": 97, "magnetic_order": "none"}, "notes_on_the_results": {"notes": ["Relaxing forms new Zr–C bonds of 2.35 Å in place of severed ones.", "It moves C atoms by up to 2.4 Å, so the values are of a face that has rearranged, and may no longer end as it was cut."]}, "run_times": {"this_property": ["The learned potential PET-OMat, first guess at the structure, which DFT may not use (13 atoms): 11 s on 4 vCPUs (Intel Xeon).", "The learned potential PET-OMat, screening and relaxations of candidate slabs, 3 runs (at most 112 atoms): from 57 s (1 face) to 3.0 min (15 faces) on 16 vCPUs (Intel Xeon), summing to 5.3 min.", "r²SCAN relaxation in a fixed cell, 3 runs (cell with vacuum): from 36 s (26 atoms, 42 k-points, 7 steps) to 70 s (26 atoms, 36 k-points, 6 steps) on 16 vCPUs (AMD EPYC), summing to 2.8 min.", "r²SCAN single point, 3 runs: from 33 s (26 atoms, 81 k-points, cell with vacuum) to 72 s (52 atoms, 50 k-points, cell with vacuum) on 16 vCPUs (AMD EPYC), summing to 2.6 min.", "r²SCAN single point, 3 runs: from 52 s (13 atoms, 972 k-points) to 91 s (13 atoms, 1,050 k-points) on 4 vCPUs, summing to 3.6 min.", "r²SCAN relaxation in a fixed cell (26 atoms, 36 k-points, cell with vacuum, 6 steps): 57 s on 16 vCPUs (Intel Xeon).", "r²SCAN single point (26 atoms, 81 k-points, cell with vacuum): 52 s on 16 vCPUs (Intel Xeon).", "Together these used 3.6 vCPU-hours.", "These runs were for 4 cuts of its faces together."]}}